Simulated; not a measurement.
{"formula": "MnZn5", "space_group": "Cmmm", "property": "magnetocrystalline anisotropy and orbital moments", "method": {"name": "r²SCAN with spin–orbit coupling, in the projected form, by second variation, summed by tetrahedra", "program": "dft", "known_error": "On 20 ferromagnetic metals in our tests, given their measured structures and orders, it had the measured easy direction for 16 and the anisotropy constant within a factor of two for 10, but another order can reverse its sign. r²SCAN has no unique form for spins that can tilt. On 60 random magnets with small cells, in the DFT code but with smearing, older PAW data and coarser k-meshes, the spin–orbit part in its multicollinear form, which we trust less, differed from the projected form's by a median of 21%, and had the other sign for 6. In the projected form, second variation came within 10% of self-consistent runs for 56 of the 58 of those that had both."}, "notes": ["The anisotropy is for 0 K, and includes the dipolar energy. We haven't tested the orbital moments against measurements.", "The remaining notes are on the crystal's structure and ground state.", "A non-collinear magnetic order, of which none was calculated, may be lower.", "r²SCAN can give a metal moments that are too large, or that the real one lacks, and can choose the wrong order."], "caution": "The crystal's structure or ground state is in some doubt; see the notes after the results.", "structure": {"cell": {"a": 3.804, "b": 11.488, "c": 3.83}, "sites": [["Mn", "2a", 0, 0, 0], ["Zn", "2c", 0.5, 0, 0.5], ["Zn", "4i", 0, 0.3305, 0], ["Zn", "4j", 0, 0.1644, 0.5]], "relaxed_in": "r²SCAN", "starting_structure": "a calculated one from the Alexandria database"}, "values": {"anisotropy_constant_MJ_per_m3": 0.22, "anisotropy_energy_meV_per_magnetic_atom": 0.12, "easy_axis": "a", "hard_axis": "c", "direction_is_clear_of_the_k_point_error": true, "orbital_moments_μB": {"spins along a": {"Mn": 0.013}, "spins along b": {"Mn": 0.008}}}, "ground_state": {"method": "r²SCAN", "program": "dft", "energy_above_hull_meV_per_atom": 8, "magnetic_order": "antiferromagnetic"}, "notes_on_the_results": {"notes": ["In the calculated order, spins are parallel out to 3.80 Å, and opposed in all of the Mn–Mn pairs at 3.83 Å and in all at 5.40 Å. The real crystal's pattern can be another.", "Spin–orbit coupling is added to the collinear state by second variation. In r²SCAN the spin moments within atomic spheres are Mn ±3.57 μB.", "The easiest direction is a. Spins along b cost 0.117 meV per magnetic atom more, and along c, the hardest, 0.140. The barrier between the first two is K = 0.225 MJ/m³, to within about 0.010 from the k-points and how they are summed.", "In meV per magnetic atom, the energy along b less that along a is made of +0.097 from spin–orbit coupling in second variation with smearing, +0.002 from removing the smearing and +0.019 from the dipolar fields between the atoms (without a sample's shape). Half the change in each element's spin–orbit energy is Mn +0.069, Zn +0.027. That splits what two elements cause together equally between them, and would add up to the first part if second order were exact.", "Orbital moments are means over a site's atoms, projected on orthogonalised (Löwdin) atomic orbitals, in second variation, and positive where parallel to the atom's spin.", "The dipolar part is summed over the spin density of the run without spin–orbit coupling. It leaves out each atom's field on itself, taking an atom to be all the points that lie nearest to it.", "In its projected form, r²SCAN sees the spin density only along the direction that is being tested, so a tilt of the spins away from that direction has no exchange field.", "The finest k-mesh has 2,400 points. The directions' energies are summed on it by tetrahedra, which have no smearing but converge more slowly with the k-mesh. The density, the spin and orbital moments and the elements' shares have a Gaussian smearing of 0.1 eV. The PAW data and the cutoff, of 528 eV, are the defaults of the DFT code.", "The remaining notes are on the crystal's structure and ground state.", "Against the structure on which the magnetic orders were first compared, the lowest one's relaxation strains the crystal by up to 1.3%."]}, "run_times": {"this_property": ["r²SCAN single point (12 atoms, 300 k-points, spin-polarised): 20 s on 4 vCPUs (Intel Xeon).", "NumPy and SciPy, dipolar sum over the spin density: 5 s on 4 vCPUs (Intel Xeon).", "r²SCAN single point with force-theorem magnetic anisotropy, continued from the converged state (12 atoms, 300 k-points, 2,400-point k-mesh for the non-self-consistent bands, spin-polarised): 5.7 min on 4 vCPUs (Intel Xeon).", "Together these used 24 vCPU-minutes."]}}